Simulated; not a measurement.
{"formula": "BaPt2Sb2", "space_group": "C2/m", "property": "Mössbauer parameters", "of": {"nucleus": "121Sb"}, "method": {"name": "r²SCAN", "program": "dft", "known_error": "In our tests its isomer shifts missed 16 measured ones by 0.5 mm/s on average, and its quadrupole couplings missed 83 measured ones of various elements, three of them Sb's, by 10% in the median."}, "notes": ["The parameters are for atoms at rest. Velocities are for the γ ray of 37.13 keV. The coupling is eQVzz, for the ground level's tabulated quadrupole moment Q of −543 mb (Stone, IAEA, INDC(NDS)-0833, 2021). A site's number counts its element's sites in the structure's order.", "The isomer shift is against InSb, from the density at the nucleus by a straight line that is fitted to the measured shifts of 16 sites. In our tests that line put InSb itself at +0.47 mm/s, and not at zero. How well it ranks similar crystals hasn't been tested.", "Spin–orbit coupling is left out, which can move the gradients at and beside Pt and Sb. In our tests it moved some heavy elements' by next to nothing, and Bi's in Bi₂Se₃ by over half."], "structure": {"cell": {"a": 6.792, "b": 6.809, "c": 10.544, "beta": 91.49}, "sites": [["Ba", "4i", 0.2452, 0, 0.2459], ["Pt", "4g", 0, 0.2126, 0], ["Pt", "4i", 0.2532, 0, 0.6198], ["Sb", "4h", 0, 0.2502, 0.5], ["Sb", "4i", 0.2769, 0, 0.8805]], "relaxed_in": "r²SCAN", "starting_structure": "a calculated one from the Open Quantum Materials Database"}, "values": {"sites": {"Sb1": {"isomer_shift_mm_per_s": -0.4, "quadrupole_coupling_mm_per_s": 7.98, "Vzz_1e21_V_per_m2": -18.2, "asymmetry": 0.01, "Vzz_axis": "at 60° to its shortest bond (to Pt)"}, "Sb2": {"isomer_shift_mm_per_s": 0.95, "quadrupole_coupling_mm_per_s": -1.67, "Vzz_1e21_V_per_m2": 3.81, "asymmetry": 0.08, "Vzz_axis": "at 89° to its shortest bond (to Pt)"}}, "mean_isomer_shift_mm_per_s": 0.28}, "ground_state": {"method": "r²SCAN", "program": "dft", "energy_above_hull_meV_per_atom": 0, "magnetic_order": "none"}, "notes_on_the_results": {"notes": ["By Löwdin's projections, Sb1's valence shell holds 1.63 s and 3.31 p electrons, of which the p orbital along the axis of Vzz holds 1.23 electrons, and the two across it 1.04 each on average; Sb2's valence shell holds 1.58 s and 3.42 p electrons, of which the p orbital along the axis of Vzz holds 1.13 electrons, and the two across it 1.15 each on average. These counts move charge from anions to cations, so they compare only between sites with like neighbours, and to about 0.03 electron. In our tests an imbalance of under 0.2 electron followed the gradient poorly. In a few test crystals an s electron was worth about −19 mm/s of shift, and a p electron +1."]}, "run_times": {"this_property": ["r²SCAN single point with electric field gradients, 2 runs (10 atoms): 19 s (768 k-points) and 39 s (1,690 k-points) on 16 vCPUs (AMD EPYC).", "r²SCAN single point (10 atoms, 384 k-points): 17 s on 16 vCPUs (AMD EPYC).", "Together these used 20 vCPU-minutes."]}}